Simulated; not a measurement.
{"formula": "SrScBi", "space_group": "I4/mmm", "property": "electric field gradients and quadrupole couplings", "method": {"name": "r²SCAN+rVV10", "program": "dft", "known_error": "In our tests on 74 crystals, none a known magnet or with a U, 83 quadrupole couplings lay typically 10% from the measured ones, but small ones can be far off, and in four salts with nearly degenerate d orbitals Fe's Mössbauer splittings were mostly 1.6 to 3 times too large."}, "notes": ["The gradients are for atoms at rest. Vzz is the tensor's principal value of largest size. A coupling is the size of eQVzz/h, for the isotope's tabulated quadrupole moment Q (Stone, IAEA, INDC(NDS)-0833, 2021, and for Bi arXiv:2503.19488). The gradients are calculated with harder PAW data than usual, which can change the gradients at elements other than Bi by about a tenth.", "Spin–orbit coupling is left out, which can move the gradients at and beside Bi. In our tests it moved some heavy elements' by next to nothing, and Bi's in Bi₂Se₃ by over half.", "The gradients are those of the magnetic state, whose order, uneven filling of the orbitals or slight distortion can give a site a gradient or an asymmetry that the structure's symmetry forbids. Where it makes a site's atoms differ, the largest is given. An NQR line leaves out the hyperfine field of that order, which would split it.", "The remaining notes are on the crystal's structure and ground state.", "r²SCAN+rVV10 can give a metal moments that are too large, or that the real one lacks, and can choose the wrong order."], "caution": "Some of these results are doubtful; see the notes after them.", "structure": {"cell": {"a": 4.697, "c": 17.089}, "sites": [["Sr", "4e", 0, 0, 0.1706], ["Sc", "4c", 0, 0.5, 0], ["Bi", "4e", 0, 0, 0.3758]], "relaxed_in": "r²SCAN+rVV10", "starting_structure": "a calculated one from the Alexandria database"}, "values": {"sites": {"Sr": {"Vzz_1e21_V_per_m2": -1.44, "asymmetry": 0.0, "isotope": "87Sr", "quadrupole_coupling_size_MHz": 10.6, "highest_NQR_line_MHz": 1.77}, "Sc": {"Vzz_1e21_V_per_m2": -3.43, "asymmetry": 0.81, "isotope": "45Sc", "quadrupole_coupling_size_MHz": 18.3, "highest_NQR_line_MHz": 3.64}, "Bi": {"Vzz_1e21_V_per_m2": 3.4, "asymmetry": 0.0, "Vzz_axis": "along c (towards a neighbouring Sr)", "isotope": "209Bi", "quadrupole_coupling_size_MHz": 34.7, "highest_NQR_line_MHz": 5.78}}}, "ground_state": {"method": "r²SCAN+rVV10", "program": "dft", "energy_above_hull_meV_per_atom": 25, "magnetic_order": "ferromagnetic", "kind_of_order_is_decided_in_this_method": false}, "notes_on_the_results": {"notes": ["By Löwdin's projections, Bi's p orbital along the axis of Vzz holds 1.35 electrons, and the two across it 1.34 each on average. These counts move charge from anions to cations, so they compare only between sites with like neighbours, and to about 0.03 electron. In our tests an imbalance of under 0.2 electron followed the gradient poorly.", "At Sr and Sc, a coarser mesh of k-points may change the gradient by up to a quarter, or by 0.04 × 10²¹ V/m² where it is small.", "Where the asymmetry is near 1, Vzz's sign and axis say little.", "The remaining notes are on the crystal's structure and ground state.", "The magnetic order is undecided, since the lowest states are too close to rank with confidence."]}, "run_times": {"this_property": ["r²SCAN+rVV10 single point with electric field gradients, 2 runs (6 atoms, spin-polarised, 800 eV cutoff): 52 s (1,125 k-points) and 76 s (2,352 k-points) on 16 vCPUs (AMD EPYC).", "r²SCAN+rVV10 single point (6 atoms, 512 k-points, spin-polarised): 47 s on 4 vCPUs (AMD EPYC).", "Together these used 37 vCPU-minutes."]}}